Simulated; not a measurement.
{"formula": "Ti2GaSi", "space_group": "P2_1/m", "property": "electric field gradients and quadrupole couplings", "method": {"name": "r²SCAN", "program": "dft", "known_error": "In our tests on 74 crystals, 83 quadrupole couplings of various elements lay typically 10% from the measured ones, and within 25% four times in five, though small ones can be far off."}, "notes": ["The gradients are for atoms at rest. Vzz is the tensor's principal value of largest size. A coupling is the size of eQVzz/h, for the isotope's tabulated quadrupole moment Q (Stone, IAEA, INDC(NDS)-0833, 2021). A site's number counts its element's sites in the structure's order."], "caution": "Some of these results are doubtful; see the notes after them.", "values": {"sites": {"Ti1": {"Vzz_1e21_V_per_m2": -1.36, "asymmetry": 0.26, "isotope": "49Ti", "quadrupole_coupling_size_MHz": 8.11, "highest_NQR_line_MHz": 1.73}, "Ti2": {"Vzz_1e21_V_per_m2": -0.49, "asymmetry": 0.37, "isotope": "49Ti", "quadrupole_coupling_size_MHz": 2.95, "highest_NQR_line_MHz": 0.623}, "Ga": {"Vzz_1e21_V_per_m2": -2.08, "asymmetry": 0.97, "isotope": "69Ga", "quadrupole_coupling_size_MHz": 8.59, "highest_NQR_line_MHz": 4.93}, "Si": {"Vzz_1e21_V_per_m2": -1.09, "asymmetry": 0.56}}}, "structure": {"cell": {"a": 5.084, "b": 3.641, "c": 7.172, "beta": 110.37}, "sites": [["Ti", "2e", 0.1953, 0.25, 0.4236], ["Ti", "2e", 0.7255, 0.25, 0.9338], ["Ga", "2e", 0.6113, 0.25, 0.2938], ["Si", "2e", 0.1304, 0.25, 0.7936]], "relaxed_in": "r²SCAN", "starting_structure": "a calculated one from the Alexandria database"}, "ground_state": {"method": "r²SCAN", "program": "dft", "energy_above_hull_meV_per_atom": 33, "magnetic_order": "none"}, "notes_on_the_results": {"notes": ["By Löwdin's projections, Ga's p orbital along the axis of Vzz holds 0.94 electrons, and the two across it 0.85 each on average. These counts move charge from anions to cations, so they compare only between sites with like neighbours, and to about 0.03 electron. In our tests an imbalance of under 0.2 electron followed the gradient poorly.", "At Ti1, Ti2 and Si, a coarser mesh of k-points may change the gradient by up to a quarter, or by 0.04 × 10²¹ V/m² where it is small.", "Where the asymmetry is near 1, Vzz's sign and axis say little."]}, "run_times": {"this_property": ["r²SCAN single point with electric field gradients, 2 runs (8 atoms): 15 s (1,500 k-points) and 29 s (3,080 k-points) on 16 vCPUs (AMD EPYC).", "r²SCAN single point (8 atoms, 756 k-points): 12 s on 16 vCPUs (AMD EPYC).", "Together these used 15 vCPU-minutes."]}}